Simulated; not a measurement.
{"formula": "CuMgF6", "space_group": "R-3", "property": "magnetic ordering temperature, exchange couplings and magnons", "method": {"name": "r²SCAN fit to collinear orders' energies, with a classical Monte Carlo", "program": "The DFT code and UppASD 6.0.2", "known_error": "Our tests had too few crystals with such spins to give its error."}, "notes": ["These values belong to the calculated collinear order, which may well not be the real one, and another order would have others.", "The couplings are from the energies of collinear orders, with the relaxed crystal held. 20 runs were made, in cells of up to 32 atoms. The k-meshes have 48 to 108 points. The order's distortion, which is averaged out of the structure, is left out of these runs too. It lowers the calculated order, so the model can understate that order's stability and its ordering temperature.", "The Curie–Weiss temperature is much rougher than an ordering temperature, and can have the wrong sign where couplings compete.", "With the same couplings, quantum spins S would have mean-field and Curie–Weiss temperatures (S + 1)/S times as large as these classical ones.", "The remaining notes are on the crystal's structure and ground state.", "r²SCAN can choose the wrong magnetic order, or give one to a crystal that really has none."], "caution": "Some of these results are doubtful; see the notes after them.", "structure": {"cell": {"a": 4.874, "c": 13.169}, "sites": [["Cu", "3a", 0, 0, 0], ["Mg", "3b", 0, 0, 0.5], ["F", "18f", 0.0201, 0.3714, 0.7469]], "relaxed_in": "r²SCAN", "starting_structure": "a calculated one from the Alexandria database"}, "values": {"neel_temperature_K": null}, "ground_state": {"method": "r²SCAN", "program": "dft", "energy_above_hull_meV_per_atom": 86, "magnetic_order": "antiferromagnetic"}, "notes_on_the_results": {"notes": ["This fit gave KCuF₃ five times its measured temperature, so with spins on Cu none of the figures below is given as a value.", "They are fitted to E = −Σ J e·e over pairs of unit vectors, so a positive J favours parallel spins. There are 7 couplings, out to 9.2 Å, which take in those of longer bonds. Of the couplings, 3 are too small to tell from none, and taken as none. The fit misses the energies by 0.11 meV per spin, where those energies span 13 meV per spin. The spins are Cu 1.0 μB, by the orders' net moments. One of the orders lies 12 meV per spin below the calculated order.", "The chief couplings in meV, each with the first atom's number of such neighbours and how their spins lie: Cu–Cu +0.56 (6 at 4.87 Å, 67% opposed), +2.24 (6 at 5.21 Å, 67% opposed), +0.22 (6 at 8.44 Å, 67% opposed), −0.12 (6 at 8.64 Å, 67% opposed).", "All of one atom's couplings add up to: Cu −5.79 meV. In such a sum each counts as positive where it favours this order. In the model, parallel spins lie 12 meV per spin below this order, with the structure held.", "Cooled in UppASD, the model ends in another collinear order, 12 meV per spin below this order. In that state the Cu–Cu pairs at 4.87 Å that are opposed in this order have a mean cosine of +1.00, and the Cu–Cu pairs at 5.21 Å that are opposed in this order have a mean cosine of +1.00.", "In a classical Monte Carlo (UppASD) the cooled state orders at 53 K, against 67 K in mean field. That state isn't the collinear order that was calculated. The Curie–Weiss temperature is +67 K for these classical spins.", "The remaining notes are on the crystal's structure and ground state.", "A distortion to a lower symmetry strains the crystal by up to 3.0% and shifts atoms by up to 0.04 Å, which is averaged out in the structure that is given.", "Without a U, the gap in r²SCAN of a compound with moments on an open d shell can be several times too narrow."]}, "run_times": {"this_property": ["r²SCAN single point, 18 runs (spin-polarised): from 8 s (16 atoms, 96 k-points) to 28 s (32 atoms, 60 k-points) on 16 vCPUs (AMD EPYC), summing to 4.8 min.", "r²SCAN single point, 2 runs (16 atoms, 108 k-points, spin-polarised): 14 to 16 s each on 4 vCPUs (AMD EPYC).", "UppASD, classical Heisenberg Monte Carlo temperature scan with the model's ground state (2 spins and 24 couplings per cell, supercells of some thousands of spins): 28 s on 16 vCPUs (AMD EPYC).", "Together these used 87 vCPU-minutes."]}}